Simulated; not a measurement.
{"formula": "Tl3Ba2USe6", "space_group": "C2/m", "property": "band gap", "method": {"name": "HSE06, without phonons or spin–orbit coupling", "program": "dft", "known_error": "We have no test on such magnets, and in our tests on four magnetic dioxides of actinides HSE06 missed the measured gap by 0.3 eV on average."}, "notes": ["Whether the gap is direct is judged in the zone of the magnetic cell, which is twice as large as the crystal's primitive cell and folds its bands.", "Spin–orbit coupling, which is left out, splits a partly filled f shell, and may change this gap markedly.", "The remaining notes are on the crystal's structure and ground state.", "A partly filled 5f shell has several states in r²SCAN, and a calculation can end in one that is up to 0.1 eV per atom above the lowest, with another gap and another ranking of the magnetic orders.", "The ground state's moments on uranium are the spins alone, without the orbital moments that spin–orbit coupling brings. The real moments on uranium, and their order, may be quite different, or they may vanish.", "r²SCAN puts the filled 5f levels of uranium too high and the empty ones too low, so the real gap may be much wider than r²SCAN's.", "r²SCAN+rVV10 can choose the wrong magnetic order, or give one to a crystal that really has none."], "caution": "The crystal's structure or ground state is in some doubt; see the notes after the results.", "values": {"band_gap_eV": 1.88, "gap_type": "indirect, but nearly direct", "least_direct_gap_eV": 1.91, "band_gap_with_spin_orbit_eV": null}, "structure": {"cell": {"a": 7.886, "b": 13.531, "c": 7.809, "beta": 109.12}, "sites": [["Tl", "2a", 0, 0, 0], ["Tl", "4g", 0, 0.3336, 0], ["Ba", "4h", 0, 0.1659, 0.5], ["U", "2d", 0, 0.5, 0.5], ["Se", "4i", 0.2877, 0, 0.7278], ["Se", "8j", 0.2157, 0.3566, 0.7152]], "relaxed_in": "r²SCAN+rVV10", "starting_structure": "a calculated one from the Alexandria database"}, "ground_state": {"method": "r²SCAN+rVV10", "program": "dft", "energy_above_hull_meV_per_atom": 0, "band_gap_eV": 1.3, "band_gap_with_spin_orbit_eV": 1.15, "magnetic_order": "antiferromagnetic"}, "notes_on_the_results": {"notes": ["HSE06 with spin–orbit coupling isn't set up here for magnets. The change that the coupling makes in r²SCAN+rVV10 would leave a gap of 1.73 eV, but what it does to this partly filled shell there needn't hold in HSE06.", "The remaining notes are on the crystal's structure and ground state.", "The ground state's band edges weren't searched for again with spin–orbit coupling, so its gap with that may be too wide."]}, "run_times": {"this_property": ["HSE06 single point with band energies, 2 runs (24 atoms, 12 k-points, bands at 6 k-points, spin-polarised): 17 min each on 32 vCPUs (Intel Xeon).", "PBEsol+U single point, 2 runs (24 atoms, 4 k-points, spin-polarised): 42 to 64 s each on 4 vCPUs (Intel Xeon).", "PBEsol+U search for the lowest filling of the orbitals (24 atoms, 4 k-points, spin-polarised, light settings): 46 s on 4 vCPUs (Intel Xeon).", "Together these used 18 vCPU-hours."]}}